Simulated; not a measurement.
{"formula": "TiSnO4", "space_group": "I4_1md", "property": "Seebeck coefficient against doping and temperature", "of": {"carriers": "electrons"}, "method": {"name": "Boltzmann equation at a constant relaxation time, on r²SCAN's bands with spin–orbit coupling", "program": "The DFT code and BoltzTraP2 26.3.1"}, "notes": ["BoltzTraP2 interpolated the bands from 75 k-points that symmetry leaves distinct, and misses further points near the edges by about 1 meV.", "Each mass is that of one parabolic band with as many electrons and the same conductivity or Seebeck coefficient.", "The values without an axis are for grains of all orientations side by side.", "While one sign of carrier conducts, the coefficient depends on how the relaxation time changes with energy, and not on its length. The second set of values has scattering in proportion to the density of states, which in doped crystals missed measurements by more, nearly always falling short, and sometimes had the wrong sign.", "The highest power factor is sought among the dopings of 10¹⁷ to 10²¹ per cm³ that give the coefficient the carriers' own sign, and leave the Fermi level within 0.5 eV of the gap.", "Doping only moves the Fermi level in the static crystal's bands, which is crude at 10²¹ per cm³. Phonon drag and polarons are left out, and whether the crystal can be so doped or so heated isn't calculated.", "The remaining notes are on the crystal's structure and ground state.", "The gap in r²SCAN is typically 20 to 30% too narrow, by our tests."], "caution": "Some of these results are doubtful; see the notes after them.", "structure": {"cell": {"a": 6.618, "c": 6.177}, "sites": [["Ti", "4a", 0, 0, 0], ["Sn", "4a", 0, 0, 0.4978], ["O", "8b", 0, 0.1932, 0.7589], ["O", "8b", 0, 0.1965, 0.2363]], "relaxed_in": "r²SCAN", "starting_structure": "a calculated one from the Alexandria database"}, "values": {"net_doping_per_cm3": [1e+18, 1e+19, 1e+20, 1e+21], "seebeck_coefficient_microvolt_per_K": {"300 K": [-514, -318, -140, -41], "600 K": [-610, -412, -222, -80], "900 K": [-670, -472, -279, -119]}, "seebeck_coefficient_with_scattering_by_density_of_states_microvolt_per_K": {"300 K": [-459, -265, -98, -12], "600 K": [-550, -353, -165, -26], "900 K": [-603, -405, -212, -47]}, "seebeck_coefficient_by_axis_microvolt_per_K": {"a": {"300 K": [-512, -316, -138, -38], "600 K": [-605, -408, -218, -75], "900 K": [-664, -466, -273, -113]}, "c": {"300 K": [-516, -320, -142, -43], "600 K": [-613, -416, -226, -84], "900 K": [-675, -477, -284, -123]}}, "conductivity_over_relaxation_time_1e18_per_ohm_m_s": {"300 K": [0.025, 0.25, 2.4, 19], "600 K": [0.023, 0.23, 2.2, 18], "900 K": [0.02, 0.2, 2.0, 16]}, "conductivity_over_relaxation_time_by_axis_1e18_per_ohm_m_s": {"a": {"300 K": [0.017, 0.17, 1.6, 12], "600 K": [0.016, 0.15, 1.5, 11], "900 K": [0.013, 0.13, 1.3, 10]}, "c": {"300 K": [0.04, 0.4, 3.9, 33], "600 K": [0.037, 0.37, 3.7, 31], "900 K": [0.034, 0.34, 3.3, 28]}}, "fermi_level_above_the_conduction_band_bottom_eV": {"300 K": [-0.09, -0.03, 0.05, 0.26], "600 K": [-0.24, -0.12, 0.02, 0.25], "900 K": [-0.41, -0.23, -0.04, 0.21]}, "conductivity_mass_in_electron_masses": {"300 K": [1.1, 1.1, 1.2, 1.5], "600 K": [1.2, 1.2, 1.3, 1.6], "900 K": [1.4, 1.4, 1.4, 1.8]}, "seebeck_mass_in_electron_masses": {"300 K": [1.2, 1.2, 1.2, 1.4], "600 K": [1.2, 1.2, 1.2, 1.4], "900 K": [1.3, 1.3, 1.3, 1.5]}, "highest_power_factor_over_relaxation_time_1e10_W_per_m_K2_s": {"300 K": 4.7, "600 K": 13, "900 K": 23}, "doping_at_that_power_factor_per_cm3": {"300 K": 1e+20, "600 K": 4e+20, "900 K": 7e+20}, "seebeck_coefficient_at_that_power_factor_microvolt_per_K": {"300 K": -136, "600 K": -133, "900 K": -140}, "gap_of_these_bands_eV": 2.2}, "ground_state": {"method": "r²SCAN", "program": "dft", "energy_above_hull_meV_per_atom": 49, "magnetic_order": "none"}, "notes_on_the_results": {"notes": ["The bands have a gap of 2.20 eV, against a gap of 2.20 eV without spin–orbit coupling.", "Within 0.3 eV of their bottom, the conduction bands have minima at Γ (one valley).", "The remaining notes are on the crystal's structure and ground state.", "Another structure of this formula, one from the Materials Project in space group Cmmm, lies 24 meV per atom below the crystal."], "on_the_method": {"known_error": "In our only tests with gaps over 1 eV in r²SCAN, on three oxides and TiCoSb, whose gaps reach 2.2 eV, it fell short of all 14 measured coefficients, typically by a third."}}, "run_times": {"this_property": ["r²SCAN+SOC single point with band energies, 3 runs (12 atoms, 4×4×4 k-mesh): from 10 s (bands at 16 k-points) to 14 s (bands at 47 k-points) on 16 vCPUs (AMD EPYC), summing to 36 s.", "BoltzTraP2, band interpolation and Boltzmann transport (12 atoms, 24 bands, 75 irreducible k-points): 13 s on 4 vCPUs (Intel Xeon).", "BoltzTraP2, band interpolation and search for valleys (12 atoms, 24 bands, 75 irreducible k-points): 2 s on 4 vCPUs (Intel Xeon).", "Together these used 11 vCPU-minutes."]}}